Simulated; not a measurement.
{"material": "amorphous SiO₂/largely crystalline HfO₂ with an oxide layer of 75% Tm and 25% Po", "family": "dipole layers between amorphous silica and largely crystalline hafnia", "design": {"dopant": "Po", "codopant": "Tm", "share": 75}, "added_cations_1e14_per_cm2": {"Po": 1.81, "Tm": 5.44}, "method": "Learned potentials made this structure. NEP89 quenched the two films, and PET-MAD relaxed them, and then, with every mass set to 25 u, melted the middle of the stack at 5000 K, held it at 3200 K for 4.5 ps, cooled it to 1400 K in 9 ps and then to 100 K, and relaxed it. r²SCAN in our DFT code at 500 eV (PAW, Γ point, dipole correction) then relaxed it for up to 12 steps, towards 0.12 eV/Å. Atoms tagged 0 stayed where the potentials put them, and those tagged 2 moved as one body. The undoped stacks' and crystalline oxides' values were calculated beforehand in our DFT code, with the same PAW files. A threshold shift is the vacuum step of a blank, which is the same stack with a layer of HfO₂, less this stack's. The learned potential is poor for open 4f shells, so it melted Lu in place of Tm, and only the DFT relaxation tells the two apart. There Tm is trivalent, with its 4f electrons held in the core, so their levels are left out of the gap.", "check_against_measurements": "This method missed its check: for six elements, differences between mean shifts were 0.32 V off, where 0.25 was allowed and predicting no change gives 0.44. That supports a large change's direction, and not its size. The other quantities are unchecked. No measured shift was compared for Po. No measured shift was compared for Tm.", "limits": "There is no silicon channel, gate metal or fixed charge, and the layer was put at the interface by hand. The potentials have no explicit long-range electrostatics. PET-MAD's energies favour large dipoles more than r²SCAN's do, so it probably exaggerates differences between layers. The slab's free faces can set its gap. The melt's height is fixed by an assumed volume for each oxide, which the added thickness mostly repeats.", "note": "This is one small glass. Its step scatters from glass to glass by 0.6 to 1.2 V, depending on the layer, so only the mean of many is a prediction. A state's shares are as our DFT code divides it among the atoms, and another division would give other shares.", "caution": "Some of these results are doubtful; see the notes after them.", "zero_of_the_shifts": "The blank only adds HfO₂ to HfO₂, which should shift nothing, yet its vacuum step lies 0.26 ± 0.05 V from that of the stack with no layer, for an unknown cause. So the zero of these shifts is unsure by about that much, and those from the blank were mostly more negative than the measured ones.", "threshold_shift_of_all_cells_V": {"mean": -0.529, "standard_error": 0.073, "cells": 125, "mean_from_the_stack_with_no_layer": -0.262}, "r2SCAN": {"vacuum_step_hafnia_less_silica_eV": -0.781, "slab_gap_eV": 2.799, "highest_filled_state_shares": {"Si": 0.0, "O": 0.95, "Hf": 0.05, "Tm": 0.0, "Po": 0.0}, "lowest_empty_state_shares": {"Si": 0.05, "O": 0.48, "Hf": 0.0, "Tm": 0.0, "Po": 0.47}, "threshold_shift_V": -1.003, "largest_force_left_eV_per_angstrom": 0.086, "dopants": {"Po": {"effective_coordination_number": 4.18, "oxygen_bond_angstrom": 2.12, "share_of_its_oxygens_on_Si": 0.89, "share_of_its_oxygens_on_Hf": 0.0}, "Tm": {"effective_coordination_number": 5.57, "oxygen_bond_angstrom": 2.229, "share_of_its_oxygens_on_Si": 0.46, "share_of_its_oxygens_on_Hf": 0.58}}, "Si_O_Si_bridges": 38, "oxygens_on_one_Si": 20, "O_O_bonds": 0}, "structure_from_the_learned_potentials": {"cell_angstrom": [10.5, 10.5, 29.0], "elements": "Si Si Si O O Si O Si O O O O O Si O Si O Si O O O Si O O Si O O O O O Si Si Si O Si Si O Si O O O O Si O Si O O O O O Si Si O O O Si Si O O O Si O O Si O O O O O O O O O O Hf O Hf Hf Hf O O Hf O O O O O O Hf Hf O Hf Hf O O Hf Hf O O Hf Hf Hf O O O Hf O Hf O Hf Hf O O O O O Hf O O Hf O O O O O O O O O O Hf O O O O O Hf O O Hf O O O Hf O O Tm O O O O Tm O O Tm O O Tm Po O O Tm Po O Tm", "tags": "011111111000010101011101111100100011001111100111110000000001000010010111211122221121122112212122121221212111221211121122111121211211222121222221111111111111111111111", "positions_angstrom": [[6.223, 4.49, 6.4], [5.807, 4.513, 9.34], [9.475, 3.481, 11.312], [3.654, 2.69, 12.023], [1.609, 1.656, 10.8], [0.978, 5.603, 10.771], [1.051, 4.781, 9.362], [0.078, 4.869, 15.327], [10.265, 4.858, 11.577], [4.187, 0.811, 5.749], [7.568, 8.087, 5.851], [6.368, 3.982, 7.928], [7.666, 4.291, 5.652], [6.546, 8.96, 15.222], [9.73, 7.758, 7.332], [5.242, 2.86, 11.799], [4.166, 2.169, 7.943], [7.072, 4.979, 11.938], [9.373, 4.705, 7.586], [7.702, 6.164, 12.797], [2.925, 0.354, 12.838], [3.02, 1.265, 11.452], [4.89, 8.663, 6.204], [3.185, 7.966, 9.781], [9.456, 1.901, 15.258], [1.946, 7.702, 13.772], [9.199, 5.731, 15.047], [6.31, 9.328, 10.392], [3.679, 10.112, 8.043], [10.27, 10.38, 7.06], [7.227, 10.268, 9.418], [9.988, 9.17, 8.073], [6.169, 7.696, 6.66], [6.127, 0.39, 8.224], [7.852, 6.391, 14.442], [2.164, 6.119, 13.421], [9.416, 6.224, 5.302], [9.2, 7.764, 5.797], [9.483, 3.198, 9.718], [2.213, 5.718, 11.817], [0.687, 3.096, 19.252], [1.43, 9.485, 11.196], [1.652, 8.386, 10.029], [8.571, 9.499, 8.75], [10.389, 3.931, 8.599], [8.041, 0.667, 20.236], [6.828, 5.422, 10.377], [4.639, 5.596, 9.136], [0.665, 7.128, 10.353], [6.537, 5.685, 15.018], [9.216, 4.729, 5.956], [3.746, 9.859, 6.422], [6.428, 7.874, 8.283], [5.076, 3.48, 5.794], [2.205, 9.547, 5.882], [0.645, 10.102, 5.726], [0.906, 2.618, 6.057], [0.977, 9.071, 8.694], [0.717, 1.18, 5.254], [5.577, 3.182, 10.245], [3.995, 2.358, 6.323], [5.842, 6.102, 6.361], [2.51, 2.918, 5.931], [4.596, 0.791, 8.706], [4.103, 0.798, 10.28], [0.59, 2.769, 7.677], [10.373, 3.712, 5.38], [4.075, 10.375, 16.077], [10.183, 8.895, 5.031], [6.809, 10.48, 14.561], [5.924, 1.562, 12.447], [9.84, 2.073, 12.015], [9.738, 4.731, 22.147], [5.091, 8.593, 14.57], [6.81, 2.061, 16.154], [1.395, 9.386, 15.769], [0.989, 0.596, 22.44], [6.238, 8.504, 23.537], [2.734, 3.258, 23.539], [6.238, 9.978, 22.147], [7.906, 6.059, 20.33], [9.777, 1.751, 19.822], [6.237, 2.006, 21.954], [1.027, 0.828, 20.455], [4.725, 8.795, 19.561], [4.486, 1.961, 23.912], [0.988, 1.966, 23.912], [7.193, 3.775, 16.892], [4.491, 5.084, 18.519], [9.737, 3.26, 23.539], [2.739, 9.981, 22.153], [9.746, 7.367, 19.649], [6.234, 3.257, 23.538], [0.924, 5.27, 16.622], [0.988, 7.214, 23.912], [9.741, 8.509, 23.541], [2.873, 7.647, 19.761], [2.738, 2.009, 21.954], [4.481, 6.256, 20.322], [4.487, 0.594, 22.438], [4.485, 5.843, 22.432], [4.964, 4.569, 14.855], [6.241, 7.255, 21.95], [6.236, 6.315, 18.259], [7.983, 1.962, 23.91], [4.349, 10.31, 18.072], [3.037, 3.779, 19.062], [2.545, 1.981, 19.794], [7.988, 7.212, 23.906], [0.987, 5.848, 22.436], [6.294, 7.487, 19.879], [0.984, 4.408, 23.965], [6.117, 1.025, 17.844], [0.986, 6.079, 20.277], [4.404, 1.042, 20.07], [4.486, 4.403, 23.96], [7.728, 4.802, 18.574], [2.748, 6.26, 18.364], [9.744, 2.011, 21.955], [2.738, 8.507, 23.539], [3.591, 5.762, 14.085], [2.543, 0.71, 18.231], [1.068, 8.56, 19.635], [8.084, 2.351, 14.433], [7.986, 4.404, 23.961], [7.976, 8.53, 19.65], [9.74, 9.981, 22.152], [5.909, 3.961, 19.322], [9.629, 5.673, 18.493], [6.237, 4.728, 22.147], [1.152, 4.925, 18.573], [8.361, 3.133, 19.427], [4.489, 7.21, 23.906], [2.736, 7.258, 21.952], [9.748, 7.26, 21.953], [7.934, 0.806, 10.461], [7.986, 5.843, 22.434], [9.817, 8.436, 17.824], [2.734, 4.731, 22.15], [7.987, 0.593, 22.439], [4.49, 9.651, 23.964], [7.986, 9.653, 23.964], [0.99, 9.657, 23.969], [1.008, 9.605, 17.765], [10.265, 3.28, 15.516], [4.278, 4.749, 16.609], [8.229, 9.929, 18.015], [7.768, 7.99, 14.684], [10.149, 0.475, 18.327], [1.014, 5.154, 14.035], [2.981, 8.685, 17.8], [6.396, 2.014, 19.794], [5.684, 4.305, 12.577], [10.277, 0.784, 14.498], [3.223, 8.282, 15.656], [7.987, 3.662, 11.892], [8.641, 1.25, 16.548], [0.983, 9.767, 13.608], [5.218, 7.533, 9.962], [5.172, 2.51, 14.972], [9.661, 10.002, 12.288], [4.692, 0.515, 14.134], [10.356, 0.491, 10.63], [6.606, 9.061, 16.834], [7.969, 0.912, 12.804]]}, "structure_after_r2SCAN": {"cell_angstrom": [10.5, 10.5, 29.0], "elements": "Si Si Si O O Si O Si O O O O O Si O Si O Si O O O Si O O Si O O O O O Si Si Si O Si Si O Si O O O O Si O Si O O O O O Si Si O O O Si Si O O O Si O O Si O O O O O O O O O O Hf O Hf Hf Hf O O Hf O O O O O O Hf Hf O Hf Hf O O Hf Hf O O Hf Hf Hf O O O Hf O Hf O Hf Hf O O O O O Hf O O Hf O O O O O O O O O O Hf O O O O O Hf O O Hf O O O Hf O O Tm O O O O Tm O O Tm O O Tm Po O O Tm Po O Tm", "tags": "011111111000010101011101111100100011001111100111110000000001000010010111211122221121122112212122121221212111221211121122111121211211222121222221111111111111111111111", "positions_angstrom": [[6.223, 4.49, 6.4], [5.819, 4.553, 9.325], [9.551, 3.508, 11.309], [3.698, 2.746, 12.011], [1.654, 1.662, 10.792], [1.055, 5.623, 10.726], [1.068, 4.8, 9.312], [0.231, 5.017, 15.198], [10.373, 4.864, 11.559], [4.187, 0.811, 5.749], [7.568, 8.087, 5.851], [6.368, 3.982, 7.928], [7.666, 4.291, 5.652], [6.701, 9.071, 15.151], [9.73, 7.758, 7.332], [5.284, 2.94, 11.78], [4.166, 2.169, 7.943], [7.155, 5.047, 11.87], [9.373, 4.705, 7.586], [7.813, 6.263, 12.661], [3.009, 0.394, 12.814], [3.073, 1.314, 11.446], [4.89, 8.663, 6.204], [3.232, 8.016, 9.743], [9.637, 2.038, 15.148], [2.13, 7.753, 13.703], [9.367, 5.886, 14.875], [6.306, 9.345, 10.373], [3.679, 10.112, 8.043], [10.27, 10.38, 7.06], [7.236, 10.288, 9.415], [9.988, 9.17, 8.073], [6.169, 7.696, 6.66], [6.127, 0.39, 8.224], [7.997, 6.52, 14.301], [2.336, 6.184, 13.312], [9.416, 6.224, 5.302], [9.2, 7.764, 5.797], [9.508, 3.202, 9.72], [2.341, 5.776, 11.699], [0.887, 3.363, 19.076], [1.479, 9.504, 11.176], [1.693, 8.405, 10.014], [8.571, 9.499, 8.75], [10.389, 3.931, 8.599], [8.249, 0.934, 20.084], [6.873, 5.462, 10.309], [4.654, 5.637, 9.127], [0.703, 7.146, 10.335], [6.7, 5.812, 14.898], [9.216, 4.729, 5.956], [3.746, 9.859, 6.422], [6.428, 7.874, 8.283], [5.076, 3.48, 5.794], [2.205, 9.547, 5.882], [0.645, 10.102, 5.726], [0.906, 2.618, 6.057], [0.977, 9.071, 8.694], [0.717, 1.18, 5.254], [5.578, 3.226, 10.216], [3.995, 2.358, 6.323], [5.842, 6.102, 6.361], [2.51, 2.918, 5.931], [4.596, 0.791, 8.706], [4.137, 0.818, 10.276], [0.59, 2.769, 7.677], [10.373, 3.712, 5.38], [4.258, 10.487, 16.043], [10.183, 8.895, 5.031], [6.905, 10.584, 14.463], [5.982, 1.647, 12.402], [9.913, 2.1, 11.987], [9.936, 5.021, 22.013], [5.23, 8.66, 14.558], [6.989, 2.239, 16.055], [1.584, 9.474, 15.712], [1.187, 0.886, 22.306], [6.436, 8.795, 23.403], [2.932, 3.548, 23.406], [6.436, 10.268, 22.014], [8.089, 6.304, 20.187], [9.976, 2.042, 19.691], [6.435, 2.296, 21.821], [1.221, 1.117, 20.32], [4.932, 9.051, 19.465], [4.684, 2.252, 23.778], [1.186, 2.256, 23.778], [7.354, 3.961, 16.765], [4.683, 5.349, 18.41], [9.935, 3.55, 23.406], [2.937, 10.271, 22.02], [9.924, 7.629, 19.529], [6.432, 3.547, 23.405], [1.086, 5.476, 16.467], [1.186, 7.504, 23.779], [9.939, 8.799, 23.407], [3.024, 7.884, 19.648], [2.936, 2.299, 21.82], [4.656, 6.52, 20.182], [4.685, 0.885, 22.305], [4.683, 6.133, 22.299], [5.127, 4.689, 14.796], [6.439, 7.545, 21.816], [6.422, 6.567, 18.112], [8.181, 2.252, 23.777], [4.51, 10.569, 18.034], [3.22, 4.085, 18.977], [2.726, 2.271, 19.663], [8.187, 7.502, 23.772], [1.185, 6.138, 22.303], [6.485, 7.739, 19.747], [1.182, 4.699, 23.832], [6.311, 1.223, 17.737], [1.227, 6.359, 20.128], [4.585, 1.315, 19.937], [4.684, 4.693, 23.827], [7.923, 5.064, 18.426], [2.944, 6.556, 18.16], [9.942, 2.301, 21.822], [2.936, 8.797, 23.405], [3.775, 5.789, 13.901], [2.721, 1.013, 18.095], [1.227, 8.836, 19.551], [8.26, 2.447, 14.306], [8.184, 4.694, 23.828], [8.163, 8.779, 19.569], [9.938, 10.271, 22.019], [6.109, 4.236, 19.195], [9.831, 5.935, 18.374], [6.435, 5.018, 22.013], [1.351, 5.194, 18.425], [8.551, 3.403, 19.278], [4.687, 7.5, 23.772], [2.934, 7.548, 21.819], [9.946, 7.55, 21.82], [7.973, 0.819, 10.432], [8.184, 6.133, 22.301], [9.996, 8.702, 17.736], [2.932, 5.021, 22.017], [8.185, 0.883, 22.306], [4.688, 9.942, 23.83], [8.184, 9.943, 23.831], [1.188, 9.947, 23.836], [1.178, 9.872, 17.699], [10.393, 3.444, 15.433], [4.405, 4.995, 16.504], [8.399, 10.2, 17.954], [7.909, 8.119, 14.537], [10.328, 0.756, 18.204], [1.18, 5.22, 13.905], [3.13, 8.981, 17.8], [6.595, 2.284, 19.666], [5.767, 4.386, 12.513], [10.526, 0.933, 14.45], [3.386, 8.35, 15.706], [8.06, 3.726, 11.85], [8.797, 1.399, 16.425], [1.109, 9.798, 13.586], [5.231, 7.545, 9.964], [5.317, 2.642, 14.916], [9.735, 10.045, 12.284], [4.779, 0.637, 14.121], [10.419, 0.508, 10.644], [6.854, 9.208, 16.746], [8.021, 0.97, 12.734]]}, "notes_on_the_results": {"known_limit": "Where our DFT code holds a lanthanide's 4f shell in the core, it uses pslibrary's PAW files with an added f projector. That projector was set by agreement with VASP, so a repeat in VASP isn't wholly independent. "}, "run_times": ["melt and quench of 2 cells with the learned potential PET-MAD, 64 runs (165 atoms): 2,279 to 7,648 s each on 4 vCPUs (AMD EPYC, Intel Xeon).", "r²SCAN relaxation in our DFT code, 127 runs (165 atoms): 363 to 1,879 s each on 16 vCPUs (AMD EPYC, Intel Xeon).", "HSE06 single point in our DFT code, 4 runs (165 atoms): 775 to 1,304 s each on 16 vCPUs (AMD EPYC, Intel Xeon)."]}